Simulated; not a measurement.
{"material": "MoIr3", "structure_type": "space group P6_3/mmc", "space_group": "P6_3/mmc (194)", "method": "Plane-wave PAW DFT, on a perfect, fully ordered crystal. r²SCAN, PBEsol and RPBE each relaxed it at 0 K within its space group, and searched its primitive cell for a lower electronic or magnetic state. Each keeps its own lattice. The main method is r²SCAN, whose lattice and moments any further method takes, with no such search. Spin–orbit coupling is left out unless it's named. Each film or square line is a flawless single crystal at 295 K, with the bulk's bands, and with walls that are assumed to scatter every electron diffusely. Grain boundaries, liners, surface states and confinement are left out, so the narrowest widths only show that model's limit. It's solved in the relaxation-time approximation, in which each state takes the transport time of the nearest patch of the Fermi surface in the bulk's full Boltzmann solution for scattering by phonons. A mean is over 192 evenly spread orientations, as for long grains in series.", "lab_check": "This model passed its lab check on elemental metals' films. With diffuse faces the main method differed from 16 measured rises in resistivity of thin single-crystal films, of 6 elemental metals and nearly all from one laboratory, by 39% on average (12 too low), where our limit for passing is 50%, and gave about half of the one magnet's. It differed from 12 less certain values by a factor of 1.5 on average. An earlier study of this model missed a stricter limit on more films. Lines are unchecked. No compound has a firm check.", "conventional_cell_by_method": {"r²SCAN": {"a_A": 5.5031, "c_A": 4.3884}, "PBEsol": {"a_A": 5.4799, "c_A": 4.3706}, "RPBE": {"a_A": 5.5586, "c_A": 4.4307}}, "primitive_cell_in_r²SCAN": {"vectors_A": [[5.5031, 0.0, 0.0], [-2.7516, 4.7659, 0.0], [0.0, 0.0, 4.3884]], "fractional_sites": [["Mo", 0.3333, 0.6667, 0.25], ["Mo", 0.6667, 0.3333, 0.75], ["Ir", 0.8337, 0.6674, 0.25], ["Ir", 0.3326, 0.1663, 0.25], ["Ir", 0.8337, 0.1663, 0.25], ["Ir", 0.1663, 0.3326, 0.75], ["Ir", 0.6674, 0.8337, 0.75], ["Ir", 0.1663, 0.8337, 0.75]]}, "largest_difference_from_a_fuller_solution_on_the_Cartesian_axes_at_5_to_20_nm_percent": {"r²SCAN": 0.9, "PBEsol": 0.9, "RPBE": 1.1, "r²SCAN with spin–orbit coupling": 0.3}, "widths_nm": [2, 3, 4, 5, 7, 10, 15, 20, 30, 50], "mean_resistivity_uohm_cm": {"r²SCAN": {"bulk": 14.7, "film": [37.2, 30.3, 26.6, 24.3, 21.6, 19.5, 17.8, 17.0, 16.2, 15.6], "line": [62.0, 46.4, 38.5, 33.7, 28.2, 24.1, 20.8, 19.2, 17.6, 16.4]}, "PBEsol": {"bulk": 13.4, "film": [35.5, 28.7, 25.1, 22.9, 20.2, 18.2, 16.5, 15.7, 14.9, 14.3], "line": [60.1, 44.8, 37.0, 32.2, 26.8, 22.7, 19.5, 17.9, 16.3, 15.1]}, "RPBE": {"bulk": 15.7, "film": [38.8, 31.6, 27.9, 25.5, 22.7, 20.6, 18.9, 18.0, 17.2, 16.6], "line": [63.9, 48.0, 40.0, 35.1, 29.5, 25.2, 21.9, 20.3, 18.7, 17.4]}, "r²SCAN with spin–orbit coupling": {"bulk": 17.3, "film": [41.4, 33.9, 29.9, 27.4, 24.5, 22.3, 20.5, 19.7, 18.8, 18.2], "line": [67.5, 50.9, 42.4, 37.3, 31.5, 27.0, 23.6, 22.0, 20.3, 19.1]}}, "least_and_most_of_the_orientations_tried_in_r²SCAN_uohm_cm": {"film": {"5 nm": [20.1, 27.7], "10 nm": [17.4, 21.0], "20 nm": [15.8, 17.6]}, "line": {"5 nm": [25.4, 36.4], "10 nm": [20.1, 25.2], "20 nm": [17.3, 19.7]}}, "by_top_face_in_r²SCAN_uohm_cm": {"(0001), with the current along [11-20]": {"film": {"5 nm": 20.8, "10 nm": 18.0, "20 nm": 16.5}, "line": {"5 nm": 31.3, "10 nm": 23.1, "20 nm": 18.9}}, "(0001), with the current at right angles to [11-20]": {"film": {"5 nm": 20.8, "10 nm": 18.0, "20 nm": 16.5}, "line": {"5 nm": 30.5, "10 nm": 22.9, "20 nm": 18.8}}, "(10-10), with the current along [0001]": {"film": {"5 nm": 20.1, "10 nm": 17.4, "20 nm": 15.8}, "line": {"5 nm": 25.4, "10 nm": 20.1, "20 nm": 17.3}}, "(10-10), with the current at right angles to [0001]": {"film": {"5 nm": 24.7, "10 nm": 19.9, "20 nm": 17.3}, "line": {"5 nm": 31.3, "10 nm": 23.1, "20 nm": 18.9}}, "(11-20), with the current along [0001]": {"film": {"5 nm": 20.3, "10 nm": 17.4, "20 nm": 15.9}, "line": {"5 nm": 25.4, "10 nm": 20.1, "20 nm": 17.3}}, "(11-20), with the current at right angles to [0001]": {"film": {"5 nm": 24.6, "10 nm": 19.9, "20 nm": 17.3}, "line": {"5 nm": 30.5, "10 nm": 22.9, "20 nm": 18.8}}, "(10-11), with the current along [-12-10]": {"film": {"5 nm": 23.9, "10 nm": 19.3, "20 nm": 17.0}, "line": {"5 nm": 31.8, "10 nm": 23.4, "20 nm": 19.1}}, "(10-11), with the current at right angles to [-12-10]": {"film": {"5 nm": 27.7, "10 nm": 21.0, "20 nm": 17.6}, "line": {"5 nm": 36.1, "10 nm": 25.0, "20 nm": 19.6}}}, "mean_resistivity_of_a_10_nm_line": {"range_across_methods_as_percent_of_their_mean": 18.0, "over_copper's_in_the_same_functional": {"r²SCAN": 2.96, "PBEsol": 2.83, "RPBE": 2.91, "r²SCAN with spin–orbit coupling": 3.33}}, "mean_resistivity_of_a_5_nm_line": {"range_across_methods_as_percent_of_their_mean": 15.0, "over_copper's_in_the_same_functional": {"r²SCAN": 2.32, "PBEsol": 2.25, "RPBE": 2.27, "r²SCAN with spin–orbit coupling": 2.57}}, "run_times": ["r²SCAN relaxation of the crystal, with a search for lower electronic states, in the DFT code (8 atoms): 154 s on 32 vCPUs (Intel Xeon).", "PBEsol relaxation of the crystal, with a search for lower electronic states, in the DFT code (8 atoms): 151 s on 32 vCPUs (Intel Xeon).", "RPBE relaxation of the crystal, with a search for lower electronic states, in the DFT code (8 atoms): 88 s on 32 vCPUs (Intel Xeon).", "r²SCAN phonons and phonon-limited resistivity, in the DFT code (8 atoms): 1,253 s on 32 vCPUs (AMD EPYC).", "PBEsol phonons and phonon-limited resistivity, in the DFT code (8 atoms): 976 s on 32 vCPUs (Intel Xeon).", "RPBE phonons and phonon-limited resistivity, in the DFT code (8 atoms): 1,051 s on 32 vCPUs (Intel Xeon).", "r²SCAN with spin–orbit coupling phonons and phonon-limited resistivity, in the DFT code (8 atoms): 9,597 s on 32 vCPUs (AMD EPYC)."]}